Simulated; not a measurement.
{"formula": "C2Br2F4", "space_group": "P2_1/c", "property": "Bader charges", "method": {"name": "r²SCAN+rVV10, with Bader's analysis of the density", "program": "our DFT code", "known_error": "In our tests on over 100 crystals, our DFT code's and VASP's mean charges of an element differed by 0.01 e in the median, and by about 0.3 e at most, in perchlorates, where our DFT code's match a calculation with all the electrons."}, "notes": ["A Bader charge is not an oxidation state: in a salt it's usually smaller, and in an alloy it also counts how the atoms share the space.", "Our own script averages the atoms' charges, and gives any maximum of the density on a bond between two like atoms of a non-metal or metalloid to those atoms.", "The remaining notes are on the crystal's structure and ground state.", "In a crystal of molecules, the gap in r²SCAN+rVV10 was typically 35 to 45% narrower than by G₀W₀ in our tests."], "values": {"mean_charges_e": {"C": 1.34, "Br": 0.0, "F": -0.67}, "mean_basin_volumes_Å3": {"C": 4.2, "Br": 35.1, "F": 14.7}}, "structure": {"cell": {"a": 5.874, "b": 6.131, "c": 8.331, "beta": 113.75}, "sites": [["C", "4e", 0.022, 0.1025, 0.4537], ["Br", "4e", 0.3491, 0.2239, 0.5895], ["F", "4e", 0.0036, 0.0483, 0.2936], ["F", "4e", 0.151, 0.752, 0.0621]], "relaxed_in": "r²SCAN+rVV10", "starting_structure": "a calculated one from the Materials Cloud three-dimensional crystals database, as copied in the data set Massive Atomic Diversity"}, "ground_state": {"method": "r²SCAN+rVV10", "program": "our DFT code", "energy_above_hull_meV_per_atom": 144, "magnetic_order": "none"}, "run_times": {"this_property": ["Our DFT code, r²SCAN+rVV10 single point with Bader charges (16 atoms, 150 k-points): 15 s on 16 vCPUs (Intel Xeon)."]}}